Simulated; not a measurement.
{"formula": "LiGaS2", "space_group": "Pna2_1", "property": "the band gap in LAK, TASK, mTASK or HLE17, semilocal stand-ins for a hybrid", "method": {"name": "a meta-GGA made for gaps, starting from the crystal as relaxed in r²SCAN", "program": "VASP 6.6.1", "settings": {"functional": "mTASK"}, "run_in": "mTASK", "in_general": "Each meta-GGA is self-consistent on the ground state's structure and magnetic order, without spin–orbit coupling. In our tests against measured gaps, mean errors for s–p semiconductors and wide-gap insulators were: TASK +0.1 and −0.5 eV, mTASK +0.4 and +0.5, LAK −0.2 and −2.4, HLE17 −0.3 and −1.7, and r²SCAN −0.6 and −2.5. All were low for oxides with empty d shells, and TASK averaged −0.7 in oxides and fluorides. VASP gives the levels, and our own scripts find the band edges. Any check in GPAW calls Libxc through a wrapper of our own for LAK and HLE17, and makes some of its PAW files afresh."}, "values": {"band_gap_in_mTASK_in_eV": 4.93, "excess_of_the_least_direct_gap_over_the_band_gap_in_mTASK_in_eV": 0.06}, "structure": {"cell": {"a": 6.532, "b": 7.87, "c": 6.244}, "sites": [["Li", "4a", 0.0854, 0.1224, 0], ["Ga", "4a", 0.0734, 0.626, 0.0037], ["S", "4a", 0.0663, 0.6163, 0.3699], ["S", "4a", 0.0944, 0.1363, 0.3892]], "relaxed_in": "r²SCAN", "starting_structure": "a measured one from the Crystallography Open Database"}, "notes_on_the_results": {"notes": ["Band gap in mTASK, by VASP, on the structure that r²SCAN gave: 4.93 eV, indirect, from Γ to a point near k = (0.42, 0, 0). The least direct gap is 5.00 eV, at Γ. Here k is in the reciprocal axes of the conventional cell.", "Band gap in r²SCAN itself, by our DFT code in the ground state: 3.66 eV, direct, at Γ."]}, "run_times": {"this_calculation": ["VASP, mTASK ground state and band-edge search (16 atoms, 36 k-points): 8.6 min on 16 vCPUs (AMD EPYC)."]}}